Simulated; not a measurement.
{"formula": "HfTaCAs", "space_group": "P6_3mc", "property": "relaxed structure and formation energy", "method": {"name": "r²SCAN", "program": "dft", "known_error": "On compounds other than oxides and halides in our tests, it missed measured formation enthalpies by 0.06 eV per atom and volumes by 1.6% on average. Its competing phases and elements may have used any of our builds. Put on one zero, their energies agreed within 0.13 meV per atom in nine of ten, but about one magnetic run in fifty ended in another state."}, "notes": ["A learned potential took the relaxation's first steps, and DFT finished it. No distortion of lower symmetry was looked for, except any that an order of spins or orbitals brings, so the crystal may be unstable against one.", "The values with spin–orbit coupling rest on a further run, with no atom moved. All the others leave it out.", "The hull is built from a list of measured and predicted phases of these elements, in the same method. Most of those were relaxed by a learned potential and then loosely by DFT, which in a few left the potential's cell as it was.", "In our tests the cohesive energies of 22 transition metals missed by 0.4 eV per atom on average, and a compound carries its elements' errors in proportion.", "The states at the Fermi level are averaged over about 0.1 eV."], "structure": {"cell": {"a": 3.365, "c": 12.13}, "sites": [["Hf", "2b", "1/3", "2/3", 0], ["Ta", "2b", "1/3", "2/3", 0.3057], ["C", "2a", 0, 0, 0.3995], ["As", "2b", "1/3", "2/3", 0.659]], "relaxed_in": "r²SCAN", "before_relaxation": {"source": "a calculated one from the Open Quantum Materials Database", "space_group": "P6_3mc", "cell": {"a": 3.365, "c": 12.256}, "sites": [["Hf", "2b", "1/3", "2/3", 0], ["Ta", "2b", "1/3", "2/3", 0.3065], ["C", "2a", 0, 0, 0.4], ["As", "2b", "1/3", "2/3", 0.6591]]}}, "values": {"formation_energy_eV_per_atom": -0.926, "energy_above_hull_meV_per_atom": 0, "cohesive_energy_eV_per_atom": 7.13, "band_gap_eV": 0.0, "states_at_fermi_level_per_eV_per_atom": 0.16, "unenhanced_sommerfeld_coefficient_mJ_per_K2_per_mol_of_atoms": 0.37, "density_g_per_cm3": 12.46, "volume_Å3_per_atom": 14.87, "magnetic_order": "none", "formation_energy_with_spin_orbit_eV_per_atom": -0.926, "band_gap_with_spin_orbit_eV": 0.0, "states_at_fermi_level_with_spin_orbit_per_eV_per_atom": 0.12, "dimensions_of_bonding": 3, "is_polar": true, "nearest_neighbours_Å": {"Ta–C": 2.25, "Hf–C": 2.29, "Ta–As": 2.63}, "neighbours": {"Hf": "3 C at 2.29 Å, 3 As at 2.74 Å, 4 Ta (3 at 3.05 and 1 at 3.71 Å) and 6 Hf at 3.37 Å [HfC₃As₃ octahedron, angles 76 to 94°]", "Ta": "3 C at 2.25 Å, 3 As at 2.63 Å, 4 Hf (3 at 3.05 and 1 at 3.71 Å) and 6 Ta at 3.37 Å [TaC₃As₃ octahedron, angles 79 to 97°]", "C": "3 Ta at 2.25 Å and 3 Hf at 2.29 Å", "As": "3 Ta at 2.63 Å and 3 Hf at 2.74 Å"}, "lowest_mixture_of_other_formulas": [{"formula": "Hf2Ta4C3As3", "space_group": "C2/c", "share_of_atoms": 0.6, "formation_energy_eV_per_atom": -0.846, "structure_is_from": "OQMD"}, {"formula": "HfAs", "space_group": "P6_3/mmc", "share_of_atoms": 0.2, "formation_energy_eV_per_atom": -1.151, "structure_is_from": "the Materials Project"}, {"formula": "HfTaC2", "space_group": "R-3m", "share_of_atoms": 0.2, "formation_energy_eV_per_atom": -0.931, "structure_is_from": "the Materials Project"}], "energy_above_that_mixture_meV_per_atom": -2}, "notes_on_the_results": {"notes": ["Through its 3 C and 3 As, Hf shares a face with 1 Ta, edges with 6 Hf and 3 Ta, and corners with 9 Ta. Through its 3 C and 3 As, Ta shares a face with 1 Hf, edges with 3 Hf and 6 Ta, and corners with 9 Hf.", "The formation energy is relative to hcp Hf, bcc Ta, graphite and black As (not its usual form).", "Another structure of this formula, one from OQMD in space group P-3m1, lies 2 meV per atom above the crystal, which counts as a tie, and has nearly the same volume.", "No lower state came from starting with parallel spins.", "Its electrons could fill whole bands, but these overlap the next by at least 0.97 eV."]}, "run_times": {"relaxation_and_ground_state": ["The learned potential PET-MAD, first guess at the structure, which DFT may not use (8 atoms): 11 s on 4 vCPUs (Intel Xeon).", "r²SCAN single point, 5 runs (8 atoms): from 10 s (363 k-points, light settings) to 24 s (900 k-points) on 4 vCPUs (AMD EPYC), summing to 73 s.", "r²SCAN relaxation (8 atoms, 363 k-points, 5 steps): 21 s on 4 vCPUs (AMD EPYC).", "r²SCAN relaxation (8 atoms, 900 k-points, 4 steps): 13 s on 16 vCPUs (AMD EPYC).", "r²SCAN single point with band energies (8 atoms, 576 k-points, bands at 180 k-points): 36 s on 4 vCPUs (AMD EPYC).", "r²SCAN single point with density of states (8 atoms, 243 k-points, 1,944-point k-mesh for the density of states): 25 s on 4 vCPUs (AMD EPYC).", "r²SCAN+SOC single point with density of states (8 atoms, 243 k-points, 1,944-point k-mesh for the density of states): 28 s on 16 vCPUs (AMD EPYC).", "Together these used 22 vCPU-minutes."]}}